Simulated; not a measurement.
{"formula": "Sr2In3PaSe6", "space_group": "C2/m", "property": "relaxed structure and formation energy", "method": {"name": "r²SCAN+rVV10", "program": "dft", "known_error": "On compounds of Pa to Cm in our tests, with or without rVV10, it missed over 50 measured formation enthalpies by 0.07 to 0.08 eV per atom and 147 volumes by 2.2% on average. Its competing phases and elements may have used any of our builds. Put on one zero, their energies agreed within 0.13 meV per atom in nine of ten, but about one magnetic run in fifty ended in another state."}, "notes": ["A learned potential took the relaxation's first steps, and DFT finished it. No distortion of lower symmetry was looked for, except any that an order of spins or orbitals brings, so the crystal may be unstable against one.", "The values with spin–orbit coupling rest on a further run, with no atom moved. All the others leave it out. With Pa to Cm we haven't tested the coupling's effect on the formation energy against measurement, and it can differ much between functionals and between programs.", "The hull is built from a list of measured and predicted phases of these elements, in the same method. Most of those were relaxed by a learned potential and then loosely by DFT, which in a few left the potential's cell as it was.", "In our tests the cohesive energies of Th to Cm missed by up to 1 eV per atom.", "A label such as In1 counts that element's sites, in the structure's order.", "Our list of phases has no other structure of this formula, so none was compared.", "Few compounds of Pa have been made, so a missing competing phase is likelier than usual.", "Protactinium has no stable isotope, so this crystal is radioactive.", "With spin–orbit coupling a gap in r²SCAN+rVV10 is usually too narrow, so it needn't be nearer the real one than the gap without."], "caution": "Some of these results are doubtful; see the notes after them.", "structure": {"cell": {"a": 7.516, "b": 12.934, "c": 7.889, "beta": 107.93}, "sites": [["Sr", "4g", 0, 0.166, 0], ["In", "2c", 0, 0, 0.5], ["In", "4h", 0, 0.3332, 0.5], ["Pa", "2b", 0, 0.5, 0], ["Se", "4i", 0.2748, 0, 0.2286], ["Se", "8j", 0.2222, 0.3501, 0.2158]], "relaxed_in": "r²SCAN+rVV10", "before_relaxation": {"source": "a calculated one from the Alexandria database", "space_group": "C2/m", "cell": {"a": 7.597, "b": 13.101, "c": 7.993, "beta": 108.04}, "sites": [["Sr", "4g", 0, 0.1664, 0], ["In", "2c", 0, 0, 0.5], ["In", "4h", 0, 0.3342, 0.5], ["Pa", "2b", 0, 0.5, 0], ["Se", "4i", 0.2745, 0, 0.2241], ["Se", "8j", 0.2214, 0.3506, 0.2142]]}}, "values": {"formation_energy_eV_per_atom": -1.358, "energy_above_hull_meV_per_atom": 72, "cohesive_energy_eV_per_atom": 4.27, "band_gap_eV": 1.03, "gap_is_direct": false, "least_direct_gap_eV": 1.11, "density_g_per_cm3": 5.57, "volume_Å3_per_atom": 30.4, "magnetic_order": "none", "formation_energy_with_spin_orbit_eV_per_atom": -1.361, "band_gap_with_spin_orbit_eV": 0.92, "least_direct_gap_with_spin_orbit_eV": 0.92, "dimensions_of_bonding": 3, "is_polar": false, "nearest_neighbours_Å": {"Pa–Se": 2.77, "Sr–Se": 3.08, "In–Se": 3.14}, "neighbours": {"Sr": "6 Se (2 at 3.08, 2 at 3.10 and 2 at 3.14 Å) [SrSe₆ octahedron, angles 80 to 95°]", "In1": "6 Se (4 at 3.20 and 2 at 3.40 Å) [InSe₆ octahedron, angles 74 to 106°]", "In2": "6 Se (2 at 3.14, 2 at 3.19 and 2 at 3.48 Å) [InSe₆ octahedron, uneven bonds, angles 76 to 99°]", "Pa": "6 Se (4 at 2.77 and 2 at 2.83 Å) [PaSe₆ octahedron]", "Se1": "1 Pa at 2.83 Å, 2 Sr at 3.14 Å and 3 In (2 at 3.14 and 1 at 3.40 Å)", "Se2": "1 Pa at 2.77 Å, 2 Sr at 3.08 and 3.10 Å and 3 In (1 at 3.19, 1 at 3.20 and 1 at 3.48 Å)"}, "lowest_mixture_of_other_formulas": [{"formula": "InSe", "space_group": "R3m", "share_of_atoms": 0.333, "formation_energy_eV_per_atom": -0.654, "structure_is_from": "the Materials Project"}, {"formula": "SrPa2Se5", "space_group": "P2_1/c", "share_of_atoms": 0.333, "formation_energy_eV_per_atom": -1.844, "structure_is_by_analogy": true}, {"formula": "SrSe", "space_group": "Fm-3m", "share_of_atoms": 0.25, "formation_energy_eV_per_atom": -2.388, "structure_is_from": "the Materials Project"}, {"formula": "In", "share_of_atoms": 0.083}], "energy_above_that_mixture_meV_per_atom": 72}, "notes_on_the_results": {"notes": ["Through its 6 Se, Sr shares edges with 3 Sr, 6 In and 3 Pa, and corners with 6 In. Through its 6 Se, each In shares edges with 4 Sr, 6 In and 2 Pa, and corners with 4 Sr and 2 Pa. Through its 6 Se, Pa shares edges with 6 Sr and 6 In, and corners with 6 In.", "The formation energy is relative to fcc Sr (ferromagnetic in r²SCAN+rVV10, unlike the real metal; the moments lower that metal by about 8 meV per Sr atom), fcc In, tetragonal Pa and trigonal Se.", "No moments survive from a start with parallel spins.", "The band gap is indirect, from the zone-boundary point k = (0, 0, 0.5) to the zone-boundary point k = (0, 1, 0.5). The least direct gap lies at the zone-boundary point k = (0, 0, 0.5). Here k is in the reciprocal axes of the conventional cell.", "At its size, the gap in r²SCAN+rVV10 is typically 20 to 40% too narrow, by our tests, and can be under half the real one."]}, "run_times": {"relaxation_and_ground_state": ["The learned potential PET-MAD, first guess at the structure, which DFT may not use (12 atoms): 12 s on 4 vCPUs (Intel Xeon).", "r²SCAN+rVV10 single point, 2 runs (12 atoms, 3×3×3 k-mesh): 21 s and 33 s (spin-polarised) on 4 vCPUs (Intel Xeon).", "r²SCAN+rVV10 relaxation, 2 runs (12 atoms): 18 s (5×5×5 k-mesh, 2 steps) and 20 s (3×3×3 k-mesh, 7 steps) on 16 vCPUs (Intel Xeon).", "r²SCAN+rVV10 single point with band energies, 2 runs (12 atoms, 3×3×3 k-mesh): 12 s (bands at 25 k-points) and 21 s (bands at 70 k-points) on 16 vCPUs (Intel Xeon).", "r²SCAN+rVV10+SOC single point with band energies, 2 runs (12 atoms, 3×3×3 k-mesh): 20 s (with a search for the band edges over many further k-points) and 23 s (bands at 9 k-points) on 16 vCPUs (Intel Xeon).", "Together these used 35 vCPU-minutes."]}}